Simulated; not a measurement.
{"formula": "Ti2Nb10InSn3", "space_group": "Pmmm", "property": "orbital make-up of the electronic states", "method": {"name": "r²SCAN, with Löwdin's projections of the states", "program": "our DFT code", "known_error": "In our tests on 61 crystals, our DFT code and VASP agreed within 0.05 eV on a centre and 1 point on a share nine times in ten, but another choice of orbitals often changes a share by 10 to 60% of itself, and typically moves a centre by 0.1 eV, or by 0.3 for an early metal's d and 0.7 for a metal's p."}, "notes": ["Our DFT code projects the states on free atoms' orbitals, made orthogonal by Löwdin's method, and our own script averages over energy, so counts and shares are approximate.", "A shell's centre is the mean energy of the middle 80% of its filled states, over all its element's atoms, and its marks are the means around their 10% and 90% points. Its count includes its share of the bonds, so a formally empty shell has one too.", "Energies are from the Fermi level, and states are counted down to −17 eV. A shell may have gaps between its marks, so its centre is a mean and needn't be a level. Weight in a distant band can pull a mark far out, and the centre too.", "Densities of states are of both spins, and are converged to about 5%, except beside narrow peaks and in dips. Those at the Fermi level are averaged over about 0.1 eV, so beside a steep edge they take in its tail.", "The rest of the states lies in shells that aren't named, such as most elements' outer s, or in no orbital, as between the atoms. Most metals' empty p shells aren't projected on, so their neighbours' counts and shares take in part of that weight.", "These states are calculated without spin–orbit coupling, which would split In 5p and Sn 5p.", "The remaining notes are on the crystal's structure and ground state.", "r²SCAN can give a metal moments that are too large, or that the real one lacks, and can choose the wrong order."], "values": {"filled_shells": {"Ti 3d": {"electrons_per_atom": 2.8, "centre_eV": -1.21, "lower_mark_eV": -3.2, "upper_mark_eV": -0.2}, "Nb 4d": {"electrons_per_atom": 4.3, "centre_eV": -1.79, "lower_mark_eV": -4.1, "upper_mark_eV": -0.3}, "In 5s": {"electrons_per_atom": 1.1, "centre_eV": -6.53, "lower_mark_eV": -6.9, "upper_mark_eV": -3.8}, "In 5p": {"electrons_per_atom": 2.5, "centre_eV": -2.48, "lower_mark_eV": -4.4, "upper_mark_eV": -0.8}, "Sn 5s": {"electrons_per_atom": 1.2, "centre_eV": -8.34, "lower_mark_eV": -8.9, "upper_mark_eV": -5.6}, "Sn 5p": {"electrons_per_atom": 2.9, "centre_eV": -3.2, "lower_mark_eV": -4.6, "upper_mark_eV": -1.1}}, "states_at_the_fermi_level_per_eV_per_atom": 1.31, "mean_states_per_eV_per_atom_in_ranges_from_the_fermi_level": {"−1.5 to 0 eV": 1.03, "−0.3 to 0 eV": 1.29, "0 to 0.3 eV": 1.08, "0 to 1.5 eV": 0.62}, "shares_at_the_fermi_level_percent": {"Nb 4d": 69, "Ti 3d": 15, "Sn 5p": 5, "In 5p": 2, "Sn 5s": 1, "the rest": 9}, "states_at_the_fermi_level_per_eV_per_atom_of_its_element": {"Ti 3d": 1.54, "Nb 4d": 1.45, "In 5s": 0.05, "In 5p": 0.4, "Sn 5s": 0.037, "Sn 5p": 0.33}}, "structure": {"cell": {"a": 5.331, "b": 5.268, "c": 10.572}, "sites": [["Ti", "2i", 0.2489, 0, 0], ["Nb", "2j", 0.2448, 0, 0.5], ["Nb", "2r", 0, 0.5, 0.1216], ["Nb", "2r", 0, 0.5, 0.3737], ["Nb", "4v", 0.5, 0.2475, 0.2497], ["In", "1f", 0.5, 0.5, 0], ["Sn", "1h", 0.5, 0.5, 0.5], ["Sn", "2q", 0, 0, 0.2482]], "relaxed_in": "r²SCAN", "starting_structure": "a calculated one, made by putting other elements into a structure from the Materials Project or the Crystallography Open Database and relaxing it with the learned potential PET-OMat"}, "ground_state": {"method": "r²SCAN", "program": "our DFT code", "energy_above_hull_meV_per_atom": 27, "magnetic_order": "antiferromagnetic"}, "notes_on_the_results": {"notes": ["Within 1.5 eV of the Fermi level the density of states, per eV and atom and averaged over about 0.1 eV, is highest (1.37) at −0.05 eV. It stays above half of that from −0.83 to +0.33 eV. Within 1.5 eV of the Fermi level it is lowest (0.36) at +0.65 eV."]}, "run_times": {"this_property": ["Our DFT code, r²SCAN single point with density of states (32 atoms, 112 k-points, 637-point k-mesh for the density of states, spin-polarised): 11 min on 16 vCPUs (AMD EPYC)."]}}